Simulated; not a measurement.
{"formula": "Li3HTe", "space_group": "Pm-3m", "property": "relaxed structure and formation energy", "method": {"name": "r²SCAN", "program": "dft", "known_error": "On compounds other than oxides and halides in our tests, it missed measured formation enthalpies by 0.06 eV per atom and volumes by 1.6% on average. Its competing phases and elements may have used any of our builds. Put on one zero, their energies agreed within 0.13 meV per atom in nine of ten, but about one magnetic run in fifty ended in another state."}, "notes": ["A learned potential took the relaxation's first steps, and DFT finished it. No distortion of lower symmetry was looked for, except any that an order of spins or orbitals brings, so the crystal may be unstable against one.", "The values with spin–orbit coupling rest on a further run, with no atom moved. All the others leave it out.", "The hull is built from a list of measured and predicted phases of these elements, in the same method. Most of those were relaxed by a learned potential and then loosely by DFT, which in a few left the potential's cell as it was.", "The formation energy leaves out zero-point energy, which matters with so much hydrogen.", "The formation energy is relative to bcc Li, H₂ molecules and trigonal Te.", "Our list of phases has no other structure of this formula, so none was compared.", "The gap in r²SCAN is typically 20 to 30% too narrow, by our tests."], "structure": {"cell": {"a": 4.196}, "sites": [["Li", "3c", 0, 0.5, 0.5], ["H", "1b", 0.5, 0.5, 0.5], ["Te", "1a", 0, 0, 0]], "relaxed_in": "r²SCAN", "before_relaxation": {"source": "a calculated one from the Alexandria database", "space_group": "Pm-3m", "cell": {"a": 4.186}, "sites": [["Li", "3c", 0, 0.5, 0.5], ["H", "1b", 0.5, 0.5, 0.5], ["Te", "1a", 0, 0, 0]]}}, "values": {"formation_energy_eV_per_atom": -0.876, "energy_above_hull_meV_per_atom": 29, "cohesive_energy_eV_per_atom": 2.74, "band_gap_eV": 3.42, "gap_is_direct": false, "least_direct_gap_eV": 4.43, "density_g_per_cm3": 3.36, "volume_Å3_per_atom": 14.78, "magnetic_order": "none", "formation_energy_with_spin_orbit_eV_per_atom": -0.871, "band_gap_with_spin_orbit_eV": 3.4, "least_direct_gap_with_spin_orbit_eV": 4.19, "dimensions_of_bonding": 3, "is_polar": false, "nearest_neighbours_Å": {"Li–H": 2.1, "Li–Te": 2.97}, "neighbours": {"Li": "2 H at 2.10 Å (180° apart), 8 Li at 2.97 Å and 4 Te at 2.97 Å [LiH₂Te₄ octahedron, uneven bonds]", "H": "6 Li at 2.10 Å", "Te": "12 Li at 2.97 Å"}, "lowest_mixture_of_other_formulas": [{"formula": "Li2Te", "space_group": "Fm-3m", "share_of_atoms": 0.6, "formation_energy_eV_per_atom": -1.196, "structure_is_from": "the Materials Project"}, {"formula": "LiH", "space_group": "Fm-3m", "share_of_atoms": 0.4, "formation_energy_eV_per_atom": -0.468, "structure_is_from": "the Materials Project"}], "energy_above_that_mixture_meV_per_atom": 29}, "notes_on_the_results": {"notes": ["Through its 2 H and 4 Te, Li shares faces with 8 Li, edges with 4 Li, and corners with 22 Li (Li–H/Te–Li 120 to 180°).", "The relaxed crystal is itself among the listed phases, one from Alexandria.", "No moments survive from a start with parallel spins.", "The band gap is indirect, from M to R. The least direct gap lies at X."]}, "run_times": {"relaxation_and_ground_state": ["The learned potential PET-MAD, first guess at the structure, which DFT may not use (5 atoms): 11 s on 4 vCPUs (Intel Xeon).", "r²SCAN single point, 2 runs (5 atoms): 3 s (5×5×5 k-mesh) and 7 s (128 k-points, spin-polarised) on 4 vCPUs.", "r²SCAN relaxation, 2 runs (5 atoms): 8 s (128 k-points, 5 steps) and 8 s (500 k-points, 2 steps) on 4 vCPUs (AMD EPYC).", "r²SCAN single point with band energies, 4 runs (5 atoms, 128 k-points): from 4 s (bands at 29 k-points) to 6 s (bands at 7 k-points) on 4 vCPUs, summing to 21 s.", "r²SCAN+SOC single point with band energies (5 atoms, 5×5×5 k-mesh, bands at 9 k-points): 6 s on 4 vCPUs (AMD EPYC).", "Together these used 4.3 vCPU-minutes."]}}